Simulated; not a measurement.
{"formula": "NaLa(CO3)2", "space_group": "Pmc2_1", "property": "band gap under pressure", "method": {"name": "r²SCAN, from cells of slightly less and more volume with the shape and atoms relaxed, at 0 K", "program": "dft", "known_error": "In our tests of r²SCAN on nine mostly stiff crystals without moments, the gap's dE/d ln V was on average 1.0 eV from the measured one and its dE/dP 7 meV per GPa, though a soft crystal's error per GPa can be many times that."}, "notes": ["The remaining notes are on the crystal's structure and ground state.", "The gap in r²SCAN is typically 20 to 30% too narrow, by our tests."], "values": {"gap_slope_with_pressure_meV_per_GPa": 68.3, "gap_slope_with_log_volume_eV": -5.18, "least_direct_gap_slope_with_log_volume_eV": -5.31, "hydrostatic_bulk_modulus_GPa": 75.9}, "structure": {"cell": {"a": 5.171, "b": 6.439, "c": 7.188}, "sites": [["Na", "2a", 0, 0.0231, 0], ["La", "2b", 0.5, 0.365, 0.2986], ["C", "2a", 0, 0.4675, 0.969], ["C", "2b", 0.5, 0.0863, 0.7161], ["O", "2a", 0, 0.3557, 0.3866], ["O", "2b", 0.5, 0.2673, 0.6385], ["O", "4c", 0.2174, 0.3788, 0.0049], ["O", "4c", 0.288, 0.0081, 0.2527]], "relaxed_in": "r²SCAN", "starting_structure": "a calculated one from the Materials Project"}, "ground_state": {"method": "r²SCAN", "program": "dft", "energy_above_hull_meV_per_atom": 0, "band_gap_eV": 4.75, "magnetic_order": "none"}, "notes_on_the_results": {"notes": ["With 2% less and more volume (steps of 0.02 in ln V), and the shape and atoms relaxed, the pressure changes by +1.60 and −1.43 GPa, which is a bulk modulus of 75.9 GPa. Each 1% of volume changes a by 0.25%, b by 0.36% and c by 0.39%.", "The r²SCAN gap changes by +104 meV when squeezed and by −103 meV when stretched, so dE/d ln V is −5.18 eV and dE/dP is 68.3 meV per GPa.", "The least direct gap changes by +107 meV when squeezed and by −106 meV when stretched, so its dE/d ln V is −5.31 eV and its dE/dP is 70.0 meV per GPa."]}, "run_times": {"this_property": ["r²SCAN relaxation in a fixed cell, 8 runs (20 atoms, 160 k-points): from 17 s (2 steps) to 40 s (4 steps) on 16 vCPUs, summing to 3.6 min.", "r²SCAN single point with band energies, 3 runs (20 atoms, 48 k-points, bands at 47 k-points): 9 to 12 s each on 16 vCPUs (AMD EPYC), summing to 32 s.", "Together these used 66 vCPU-minutes."]}}